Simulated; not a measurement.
{"formula": "Nb3Be2", "space_group": "P4/mbm", "property": "relaxed structure and formation energy", "method": {"name": "r²SCAN", "program": "dft", "known_error": "On alloys and other crystals with few anions or none in our tests, it missed measured formation enthalpies by 0.05 eV per atom and volumes by 1.5% on average. Its competing phases and elements may have used one too. Put on one zero, their energies agreed within 0.13 meV per atom in nine of ten, but about one magnetic run in fifty ended in another state."}, "notes": ["A learned potential took the relaxation's first steps, and DFT finished it. No distortion of lower symmetry was looked for, except any that an order of spins or orbitals brings, so the crystal may be unstable against one.", "The hull is built from a list of measured and predicted phases of these elements, in the same method. Most of those were relaxed by a learned potential and then loosely by DFT, which in a few left the potential's cell as it was.", "In our tests the cohesive energies of 22 transition metals missed by 0.4 eV per atom on average, and a compound carries its elements' errors in proportion.", "The states at the Fermi level are averaged over about 0.1 eV.", "A label such as Nb1 counts that element's sites, in the structure's order.", "The formation energy is relative to bcc Nb and hcp Be.", "Our list of phases has no other structure of this formula, so none was compared."], "values": {"formation_energy_eV_per_atom": -0.151, "energy_above_hull_meV_per_atom": 0, "cohesive_energy_eV_per_atom": 5.53, "band_gap_eV": 0.0, "states_at_fermi_level_per_eV_per_atom": 0.85, "unenhanced_sommerfeld_coefficient_mJ_per_K2_per_mol_of_atoms": 2.01, "density_g_per_cm3": 6.92, "volume_Å3_per_atom": 14.24, "magnetic_order": "none", "dimensions_of_bonding": 3, "is_polar": false, "nearest_neighbours_Å": {"Be–Be": 2.09, "Nb–Be": 2.54}, "neighbours": {"Nb1": "4 Be at 2.62 Å and 10 Nb (8 at 2.92 and 2 at 3.36 Å)", "Nb2": "6 Be (2 at 2.54 and 4 at 2.58 Å) and 11 Nb (4 at 2.92 and 7 at 3.31 to 3.38 Å)", "Be": "1 Be at 2.09 Å and 8 Nb (2 at 2.54, 4 at 2.58 and 2 at 2.62 Å)"}, "lowest_mixture_of_other_formulas": [{"formula": "NbBe3", "space_group": "R-3m", "share_of_atoms": 0.533, "formation_energy_eV_per_atom": -0.26, "structure_is_from": "the Materials Project"}, {"formula": "Nb", "share_of_atoms": 0.467}], "energy_above_that_mixture_meV_per_atom": -13}, "measured": ["Measured: band gap 0 eV (tetragonal, a metal, no gap)."], "structure": {"cell": {"a": 6.509, "c": 3.362}, "sites": [["Nb", "2a", 0, 0, 0], ["Nb", "4h", 0.1796, 0.6796, 0.5], ["Be", "4g", 0.3864, 0.8864, 0]], "relaxed_in": "r²SCAN", "before_relaxation": {"source": "a calculated one from the Materials Project", "space_group": "P4/mbm", "cell": {"a": 6.532, "c": 3.374}, "sites": [["Nb", "2a", 0, 0, 0], ["Nb", "4h", 0.1796, 0.6796, 0.5], ["Be", "4g", 0.3869, 0.8869, 0]]}}, "notes_on_the_results": {"notes": ["The relaxed crystal is itself among the listed phases, one from the Materials Project, and the Materials Project or the COD lists a sample in its space group.", "No lower state came from starting with parallel or opposed spins."]}, "run_times": {"relaxation_and_ground_state": ["The learned potential PET-MAD, first guess at the structure, which DFT may not use (10 atoms): 9 s on 4 vCPUs (AMD EPYC).", "r²SCAN single point, 9 runs: from 8 s (10 atoms, 216 k-points, light settings) to 28 s (20 atoms, 108 k-points, spin-polarised, light settings) on 4 vCPUs (AMD EPYC), summing to 2.1 min.", "r²SCAN single point, 2 runs (10 atoms, 216 k-points, spin-polarised, light settings): 10 to 11 s each on 16 vCPUs (AMD EPYC).", "r²SCAN relaxation (10 atoms, 252 k-points, 5 steps): 18 s on 4 vCPUs (AMD EPYC).", "r²SCAN single point with band energies (10 atoms, 300 k-points, bands at 168 k-points): 9 s on 16 vCPUs (Intel Xeon).", "Together these used 18 vCPU-minutes."]}}